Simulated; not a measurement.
{"formula": "Y2In3SnTe6", "space_group": "C2/m", "property": "Bader charges", "method": {"name": "r²SCAN+rVV10, with Bader's analysis of the density", "program": "our DFT code", "known_error": "In our tests on over 100 crystals, our DFT code's and VASP's mean charges of an element differed by 0.01 e in the median, and by about 0.3 e at most, in perchlorates, where our DFT code's match a calculation with all the electrons."}, "notes": ["Sites are numbered by element in the order of the structure's list, and are given only where an element's atoms differ by 0.05 e or more.", "A Bader charge is not an oxidation state: in a salt it's usually smaller, and in an alloy it also counts how the atoms share the space.", "Our own script averages the atoms' charges, and gives any maximum of the density on a bond between two like atoms of a non-metal or metalloid to those atoms.", "Electrons between the atoms, as in an electride, count as an atom's unless the density has a maximum there.", "The values leave out spin–orbit coupling."], "structure": {"cell": {"a": 19.929, "b": 4.354, "c": 9.266, "beta": 105.8}, "sites": [["Y", "4i", 0.3324, 0, 0.1645], ["In", "2a", 0, 0, 0], ["In", "4i", 0.3337, 0, 0.6626], ["Sn", "2c", 0, 0, 0.5], ["Te", "4i", 0.1652, 0, 0.601], ["Te", "4i", 0.1703, 0, 0.0722], ["Te", "4i", 0.4931, 0, 0.2467]], "relaxed_in": "r²SCAN+rVV10", "starting_structure": "a calculated one from the Alexandria database"}, "values": {"mean_charges_e": {"Y": 1.81, "In": 0.6, "Sn": 0.69, "Te": -1.02}, "charges_of_unlike_sites_e": {"In1": 0.63, "In2": 0.58, "Te1": -1.03, "Te2": -1.17, "Te3": -0.84}, "mean_basin_volumes_Å3": {"Y": 16.7, "In": 26.8, "Sn": 25.9, "Te": 41.2}}, "ground_state": {"method": "r²SCAN+rVV10", "program": "our DFT code", "energy_above_hull_meV_per_atom": 66, "magnetic_order": "none"}, "run_times": {"this_property": ["Our DFT code, r²SCAN+rVV10 single point with Bader charges (12 atoms, 288 k-points): 29 s on 16 vCPUs (AMD EPYC)."]}}